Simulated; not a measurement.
{"formula": "RbK2LaF6", "space_group": "R3", "property": "band gap", "method": {"name": "HSE06, without phonons or spin–orbit coupling, but for the values that name the coupling", "program": "dft"}, "notes": ["Coordinates of k are in the reciprocal axes of the conventional cell."], "structure": {"cell": {"a": 6.635, "c": 16.968}, "sites": [["Rb", "3a", 0, 0, 0], ["K", "3a", 0, 0, 0.217], ["K", "3a", 0, 0, 0.7238], ["La", "3a", 0, 0, 0.5088], ["F", "9b", 0.0383, 0.7045, 0.1147], ["F", "9b", 0.0747, 0.4005, 0.2674]], "relaxed_in": "r²SCAN", "starting_structure": "a calculated one from the Alexandria database"}, "values": {"band_gap_eV": 8.14, "gap_type": "indirect", "valence_top_at": "zone-boundary point k = (0, 0.5, 1)", "conduction_bottom_at": "Γ", "least_direct_gap_eV": 8.19, "least_direct_gap_at": "Γ", "band_gap_with_spin_orbit_eV": 8.08}, "ground_state": {"method": "r²SCAN", "program": "dft", "energy_above_hull_meV_per_atom": 63, "band_gap_eV": 6.86, "magnetic_order": "none"}, "notes_on_the_results": {"notes": ["The gap with spin–orbit coupling is HSE06's, less the 0.06 eV that the coupling takes from the gap in r²SCAN on this structure."], "on_the_method": {"known_error": "In our tests on 19 halides to which it gave over 6 eV, HSE06 was 2 eV narrower than the measured gap on average."}}, "run_times": {"this_property": ["HSE06 single point with band energies (10 atoms, 3×3×3 k-mesh, bands at 3 k-points): 9 s on 16 vCPUs (AMD EPYC).", "r²SCAN+SOC single point with band energies (10 atoms, 50 k-points, with a search for the band edges over many further k-points): 36 s on 16 vCPUs (Intel Xeon).", "Together these used 12 vCPU-minutes.", "Of these, the runs added for a study of the band edges with spin–orbit coupling (methods run: r²SCAN+SOC) used 9.6 vCPU-minutes.", "A calculation may also rest on runs that weren't added for it."]}}